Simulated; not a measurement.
{"step": "H in the O vacancy → the vacancy + H on a nearby anion, in a cell of charge +1", "site": "a vacancy of O", "place": "0.8 Å into the amorphous InGaZnO₄ from interface 1, amorphous InGaZnO₄ under amorphous HfO₂", "stack": "amorphous HfO₂ on amorphous InGaZnO₄", "series": ["the reactions of one O vacancy (at O257, a vacancy of O) in a stack of amorphous HfO₂ on amorphous InGaZnO₄, by the reagent", "the step H in the O vacancy → the vacancy + H on a nearby anion, in a cell of charge +1, at the O vacancy of amorphous InGaZnO₄ in a stack of amorphous HfO₂ on amorphous InGaZnO₄, by its depth at interface 1, amorphous InGaZnO₄ under amorphous HfO₂", "H in the O vacancy → the vacancy + H on a nearby anion, in a cell of charge +1, at the vacancy that O257 leaves in a stack of amorphous HfO₂ on amorphous InGa₃Zn₂O₈, and in stacks made from the same glass, by the channel's share of In among In and Ga"], "model": "The clean cell has 260 atoms and is 11.0 × 11.0 Å in the plane. It repeats 14 Å of amorphous InGaZnO₄ and 12 Å of amorphous HfO₂, with no vacuum. The periodic stack has 14 Å of amorphous InGaZnO₄ and 12 Å of amorphous HfO₂, with two abrupt interfaces and no hydrogen. Both glasses were melted and quenched together, with walls to keep their cations from mixing, on the learned potential NEP89, and then annealed on the learned potential PET-MAD, while a restraint kept the layers from polarising along the normal. This one was chosen from 8 that r²SCAN relaxed, by their energies, gaps, built-in fields and odd coordinations. r²SCAN aged it by keeping whichever of 280 local disturbances lowered it, and relaxed its atoms and its period at a fixed area. It is one model of many possible local structures.", "method": "Plane-wave PAW DFT in our DFT code, with waves that fade out about a cutoff of 510 eV and end at 561, the one k-point (¼, ¼, ¼) and 0.01 eV of Gaussian smearing. A model of springs sketched routes for this step, with its possible partners and the sides from which they meet. A learned potential followed those, and proposed 4 routes. The meta-GGA r²SCAN took a single point at each one's top, and relaxed the ends of each, with all atoms free in a fixed lattice. It ran a climbing-image nudged elastic band of five inner images on 3 of them, and the one with about the lowest top is given, with a preference for the named bonds and for low ends. That path dipped under an end, so it was run again from the dip. The screened hybrid HSE06 then relaxed that route's ends and band again. The values in the double range-separated hybrid HISS are single points on HSE06's structures. A charge's periodic images are removed by this study's own solution of Komsa and Pasquarello's model for layered dielectrics. A band edge is the bulk's in the same functional, lined up by the potential in its layer. Every functional's start, top and end were solved with a search for lower electronic states. This is one step at one site of one model, and another mechanism can be lower. The energies have no vibrations, tunnelling or temperature.", "known_errors": "Against 10 measured activation energies of H₂'s reaction with dangling bonds and of the H's loss, with zero-point terms, HSE06 was 0.35 eV off on average (16% of their size). That missed our marks, but beat predicting no change between like cases. The others' mean misses were: HISS 0.36 eV (17%), r²SCAN 0.39 eV (18%). At the Si and Ge of a channel, its barriers counted from H₂ in the gas were on average 0.33 eV too low (21%), and its energies to free an H atom 0.48 eV too high (18%). Some of the measured barriers count from H₂ dissolved in the oxide, which could move that first error by 0.1 eV (6%) either way. Those are all in Si, SiGe, SiC or SiO₂, and no other material's, passivant's or step's energy was checked. In 162 cases drawn at random, a wider search from another seed found a top over 0.1 eV lower in r²SCAN for 11, by up to 1.05 eV (65% of its barrier). In 124 cases, VASP's r²SCAN barrier on the same structures differed by 0.01 eV on average (0.9%).", "notes": ["In HSE06 and r²SCAN an atom over 5 Å away moves by over 0.4 Å between the ends, so the energies may include a change in the stack itself.", "The two paths differ in whether Zn58–O90, O64–Hf180, In23–O91, In23–O79, Zn60–O213 and O64–Hf173 change, so some of the functionals' spread may come from that."], "conventions": "The reaction energy is the end's less the start's. Each is this route's own local minimum, with the reactants or the products side by side, and their lowest form can lie well under it. Atoms keep their numbers in the clean stack, but for added ones and the site's own H, which follow those, and z runs across the layers. Each near atom is given in one periodic image, so a bond may cross the cell's edge. An IAO charge is an atom's charge in our DFT code's intrinsic atomic orbitals. This thin cell's gap is wider than the bulk's, so it can hold a carrier on atoms that it would leave in a thick layer.", "bonds_in_HSE06": {"broken": ["Ga11–H261", "In23–O114", "Zn51–H261", "Zn58–O90", "O64–Hf180", "O89–Hf173", "O136–Hf146"], "formed": ["Ga11–Zn51", "In23–O90", "In23–O91", "O117–H261"]}, "barrier_eV": {"HSE06": 0.89, "HISS": 1.1, "r²SCAN": 0.86}, "reverse_barrier_eV": {"HSE06": 1.09, "HISS": 1.17, "r²SCAN": 0.96}, "reaction_energy_eV": {"HSE06": -0.2, "HISS": -0.07, "r²SCAN": -0.1}, "agreement_of_the_functionals": {"spread_of_the_barrier": "0.24 eV, or 27% of HSE06's barrier", "all_give_the_reaction_energy_one_sign": true}, "paths": {"HSE06": {"distance_along_it_angstrom": [0.0, 0.57, 1.22, 2.09, 3.01, 3.85, 4.88], "uncorrected_energy_eV": [0.0, 0.15, 0.9, 0.17, 0.01, -0.07, -0.14], "lengths_angstrom": {"Ga11–Zn51": [3.24, 3.01, 2.77, 2.57, 2.52, 2.53, 2.54], "Ga11–H261": [1.68, 1.67, 1.87, 2.55, 3.0, 3.0, 3.01], "In23–O90": [2.72, 2.65, 2.63, 2.57, 2.3, 2.24, 2.21], "In23–O91": [2.69, 2.77, 2.77, 2.72, 2.55, 2.44, 2.37], "In23–O114": [2.27, 2.29, 2.28, 2.3, 2.71, 3.05, 3.28], "Zn51–H261": [1.72, 1.7, 1.93, 2.25, 2.35, 2.34, 2.33], "Zn57–H261": [2.5, 2.52, 2.28, 2.3, 2.37, 2.39, 2.42], "Zn58–O90": [2.28, 2.29, 2.29, 2.28, 2.4, 2.54, 2.68], "O64–Hf180": [2.23, 2.24, 2.24, 2.25, 2.3, 2.53, 2.86], "O89–Hf173": [2.19, 2.21, 2.23, 2.27, 2.34, 2.55, 2.96], "O117–H261": [2.35, 2.07, 1.35, 0.97, 0.99, 0.99, 0.99], "O136–Hf146": [2.39, 2.37, 2.37, 2.37, 2.49, 3.01, 3.32], "Hf174–H261": [3.28, 2.97, 2.65, 2.6, 2.73, 2.74, 2.74]}}, "r²SCAN": {"distance_along_it_angstrom": [0.0, 0.59, 1.2, 2.09, 2.94, 3.82, 4.8], "uncorrected_energy_eV": [0.0, 0.18, 0.86, 0.21, 0.05, -0.01, -0.05], "lengths_angstrom": {"Ga11–Zn51": [3.23, 2.98, 2.75, 2.54, 2.5, 2.51, 2.54], "Ga11–H261": [1.68, 1.67, 1.86, 2.55, 2.97, 2.96, 2.97], "In23–O79": [2.78, 2.7, 2.68, 2.69, 2.62, 2.54, 2.45], "In23–O90": [2.59, 2.53, 2.51, 2.46, 2.3, 2.22, 2.18], "In23–O114": [2.32, 2.34, 2.34, 2.35, 2.76, 3.14, 3.38], "Zn51–H261": [1.71, 1.69, 1.9, 2.22, 2.33, 2.33, 2.34], "Zn57–H261": [2.48, 2.5, 2.28, 2.3, 2.37, 2.39, 2.41], "Zn60–O213": [2.65, 2.7, 2.7, 2.71, 2.56, 2.37, 2.29], "O64–Hf173": [2.84, 2.81, 2.8, 2.76, 2.63, 2.35, 2.16], "O89–Hf173": [2.19, 2.21, 2.22, 2.26, 2.31, 2.53, 2.93], "O117–H261": [2.35, 2.03, 1.36, 0.97, 0.99, 1.0, 1.0], "O136–Hf146": [2.43, 2.42, 2.41, 2.42, 2.61, 3.05, 3.3], "Hf174–H261": [3.29, 2.97, 2.66, 2.62, 2.74, 2.74, 2.74]}}}, "hydrogen's_vibrations_in_r²SCAN": {"moving_atoms_with_all_others_held": ["H261"], "harmonic_modes_per_cm": {"start": [609, 949, 1629], "top": ["1162i", 936, 1168], "end": [1059, 1170, 2855]}, "zero_point_energy_to_add_eV": {"barrier": {"H": -0.067, "D": -0.048}, "reverse_barrier": {"H": -0.185, "D": -0.131}, "reaction_energy": {"H": 0.118, "D": 0.083}}}, "rates": {"about": "Estimates as (kT/h) exp(−barrier/kT), with any zero-point term above, and with no entropy or tunnelling. They are for atoms that already lie as at that end, so the supply of a reactant isn't in them. A barrier under 0.15 eV has none, nor has a path with no top between its ends, or an end that is held or that lies over a dip. The isotope ratio is from the harmonic partition functions of the modes above. An error of 0.1 eV is a factor of 18 at 125 °C, and of 6 at 400 °C.", "forward at 125 °C": {"log10_per_second": {"HSE06": 2.5, "HISS": -0.2, "r²SCAN": 2.9}, "spread_in_decades": 3.1, "rate_over_that_with_D_for_every_moving_H": 1.9}, "forward at 400 °C": {"log10_per_second": {"HSE06": 7.0, "HISS": 5.4, "r²SCAN": 7.2}, "spread_in_decades": 1.8, "rate_over_that_with_D_for_every_moving_H": 1.6}, "reverse at 125 °C": {"log10_per_second": {"HSE06": 1.5, "HISS": 0.5, "r²SCAN": 3.1}, "spread_in_decades": 2.6, "rate_over_that_with_D_for_every_moving_H": 4.8}, "reverse at 400 °C": {"log10_per_second": {"HSE06": 6.4, "HISS": 5.8, "r²SCAN": 7.3}, "spread_in_decades": 1.5, "rate_over_that_with_D_for_every_moving_H": 2.5}}, "electrons_in_HSE06": {"gap of amorphous InGaZnO₄, eV": 2.62, "start": {"iao_charges": {"H261": -0.33, "Ga11": 0.91, "Zn51": 1.5, "Zn57": 1.52, "Hf174": 1.54, "O117": -0.92}}, "top": {"iao_charges": {"H261": 0.03, "Ga11": 0.63, "Zn51": 1.4, "Zn57": 1.52, "Hf174": 1.54, "O117": -0.91}, "localised orbitals over the valence edge of amorphous InGaZnO₄": [{"eV": 0.9, "spin": "both", "filling": 1.0, "largest_shares": {"O117": 0.19, "H261": 0.18, "Zn51": 0.1, "Ga11": 0.1}}]}, "end": {"iao_charges": {"H261": 0.35, "Ga11": 0.36, "Zn51": 1.28, "Zn57": 1.49, "Hf174": 1.57, "O117": -0.83}, "localised orbitals over the valence edge of amorphous InGaZnO₄": [{"eV": 1.27, "spin": "both", "filling": 1.0, "largest_shares": {"Ga11": 0.22, "Zn51": 0.2, "O95": 0.09, "O78": 0.08}}, {"eV": 5.3, "spin": "both", "filling": 0.0, "largest_shares": {"Zn51": 0.08, "Zn57": 0.06, "Ga11": 0.04, "O78": 0.03}}]}}, "ends_in_HSE06": {"start": [{"atom": "H261", "bonds_angstrom": {"Ga11": 1.682, "Zn51": 1.721}, "bond_angles_degrees": [143.9]}, {"atom": "Ga11", "bonds_angstrom": {"H261": 1.682, "O78": 1.79, "O191": 1.84, "O130": 1.844}, "bond_angles_degrees": [99.0, 101.1, 112.8, 113.6, 114.1, 114.5]}, {"atom": "Zn51", "bonds_angstrom": {"H261": 1.721, "O209": 1.996, "O114": 2.024, "O95": 2.142}, "bond_angles_degrees": [83.9, 86.5, 88.2, 104.3, 158.9, 165.6]}, {"atom": "Zn57", "bonds_angstrom": {"O117": 1.892, "O85": 1.911, "O227": 1.982, "O113": 2.099}, "bond_angles_degrees": [81.5, 88.9, 103.4, 106.1, 142.1, 149.0]}, {"atom": "Hf174", "bonds_angstrom": {"O117": 2.003, "O210": 2.008, "O130": 2.019, "O201": 2.027, "O88": 2.168, "O89": 2.734}}, {"atom": "O117", "bonds_angstrom": {"Zn57": 1.892, "Hf174": 2.003, "Hf178": 2.058}, "bond_angles_degrees": [95.2, 106.4, 154.4]}], "end": [{"atom": "H261", "bonds_angstrom": {"O117": 0.994}}, {"atom": "Ga11", "bonds_angstrom": {"O78": 1.834, "O191": 1.919, "O130": 1.945, "Zn51": 2.544}, "bond_angles_degrees": [91.0, 98.7, 104.9, 107.7, 116.2, 132.4]}, {"atom": "Zn51", "bonds_angstrom": {"O209": 1.975, "O114": 2.105, "Ga11": 2.544}, "bond_angles_degrees": [83.9, 115.4, 156.2]}, {"atom": "Zn57", "bonds_angstrom": {"O85": 1.92, "O113": 2.02, "O227": 2.022, "O117": 2.108}, "bond_angles_degrees": [77.7, 86.4, 103.8, 112.2, 134.8, 152.8]}, {"atom": "Hf174", "bonds_angstrom": {"O201": 1.983, "O130": 2.011, "O210": 2.029, "O89": 2.171, "O117": 2.202, "O88": 2.384}}, {"atom": "O117", "bonds_angstrom": {"H261": 0.994, "Zn57": 2.108, "Hf178": 2.174, "Hf174": 2.202}, "bond_angles_degrees": [89.8, 95.8, 102.6, 109.7, 112.5, 140.0]}]}, "near_atoms_in_HSE06_angstrom": {"start": {"H261": [-0.35, 0.11, -0.78], "O117": [0.61, 0.47, 1.34], "Ga11": [-1.87, 0.77, -0.47], "Zn51": [0.52, -0.97, -1.8], "Zn57": [1.49, 1.56, 0.08], "Hf174": [-0.96, -0.12, 2.44], "O114": [1.61, -2.1, -0.52], "O130": [-2.18, 1.04, 1.32], "O210": [-0.49, -2.0, 1.91], "O113": [3.06, 0.22, 0.47], "O78": [-2.88, -0.51, -1.2], "O191": [-1.78, 2.32, -1.47], "O227": [1.79, 2.07, -1.81], "Hf178": [2.28, 0.14, 2.5], "O95": [-0.22, 0.13, -3.48], "O85": [0.91, 3.35, 0.43], "In26": [-0.05, 2.25, -2.87], "O88": [0.59, 0.59, 3.77], "Hf161": [1.23, -3.3, 1.28], "Zn41": [-0.86, 3.8, 0.05], "O137": [2.34, -1.87, 2.35], "In23": [3.62, -1.17, -1.01], "O89": [-3.12, -1.81, 2.38], "Ga12": [3.27, 1.32, -2.62], "O193": [3.52, 1.76, 2.3], "O201": [-1.99, -0.24, 4.18], "Hf173": [-1.64, -3.18, 3.23], "In21": [2.24, 4.22, -0.83], "O237": [4.01, 3.15, -0.14], "O91": [-5.14, -0.38, 0.25], "Hf146": [-0.72, 4.8, 3.29], "O90": [-5.07, -1.61, -2.39], "O136": [-2.58, -4.85, 2.68], "Zn58": [5.31, -3.72, -1.78], "O64": [-1.25, -5.28, 5.09], "Hf180": [0.03, -4.04, 6.44]}, "top, those over 0.1 Å from the start": {"H261": [0.0, 0.0, 0.0], "O117": [0.57, 0.34, 1.18], "Ga11": [-1.68, 0.63, -0.53], "Zn51": [0.29, -0.97, -1.64], "Zn57": [1.63, 1.6, 0.08], "Hf174": [-1.06, -0.17, 2.42], "O88": [0.56, 0.63, 3.62], "Zn41": [-0.88, 3.7, 0.03]}, "end, those over 0.1 Å from the start": {"H261": [0.67, -0.88, 0.62], "O117": [0.46, -0.1, 1.19], "Ga11": [-1.59, 0.67, -0.6], "Zn51": [0.07, -0.95, -1.63], "Zn57": [1.32, 1.34, -0.08], "Hf174": [-1.35, -0.41, 2.41], "O114": [1.04, -2.23, -0.27], "O130": [-2.12, 1.03, 1.24], "O210": [-0.67, -2.31, 2.14], "O113": [2.9, 0.16, 0.37], "O78": [-2.99, -0.4, -1.09], "Hf178": [2.2, 0.01, 2.49], "O95": [-0.28, 0.26, -3.68], "O85": [0.79, 3.13, 0.39], "O88": [0.51, 0.55, 3.55], "Hf161": [1.05, -3.44, 1.39], "Zn41": [-0.97, 3.7, -0.07], "O137": [2.23, -1.99, 2.38], "In23": [3.95, -1.13, -1.3], "O89": [-3.24, -1.46, 2.26], "Ga12": [3.28, 1.41, -2.69], "O193": [3.41, 1.65, 2.3], "O201": [-2.05, -0.29, 4.26], "Hf173": [-1.63, -3.65, 3.44], "In21": [2.13, 4.13, -0.84], "O237": [3.91, 3.15, -0.08], "O91": [-5.4, -0.46, 0.27], "Hf146": [-0.56, 4.42, 3.18], "O90": [-5.15, -1.32, -2.41], "O136": [-3.17, -4.63, 2.59], "Zn58": [5.24, -3.83, -1.7], "O64": [-1.39, -5.39, 4.66], "Hf180": [0.2, -3.98, 6.58]}}, "other_routes_in_r²SCAN": ["Its top lies 1.54 eV over the given one's.", "Its top lies 1.73 eV over the given one's."], "run_times": ["r²SCAN relaxation in our DFT code (260 atoms): 120 s on 16 vCPUs (AMD EPYC).", "r²SCAN single point with a search for lower states in our DFT code, 4 runs (260 atoms): 162 to 258 s each on 32 vCPUs (AMD EPYC).", "sketches of the reaction's routes from a model of springs: 4 s on 2 vCPUs (AMD EPYC).", "searches for saddles and their ends with a learned potential, and not DFT (260 atoms): 47 s on one shared H100.", "r²SCAN single point in our DFT code, 4 runs (260 atoms): 61 to 99 s each on 16 vCPUs (AMD EPYC, Intel Xeon).", "r²SCAN relaxation of a reaction's end in our DFT code, 10 runs (260 atoms): 143 to 279 s each on 16 vCPUs (AMD EPYC, Intel Xeon).", "r²SCAN elastic band in our DFT code, 4 runs (260 atoms): 561 to 877 s each on 32 vCPUs (AMD EPYC).", "HSE06 relaxation in our DFT code (260 atoms): 395 s on 32 vCPUs (AMD EPYC).", "HSE06 single point with a search for lower states in our DFT code, 3 runs (260 atoms): 61 to 70 s each on one H100.", "HSE06 relaxation of a reaction's end in our DFT code (260 atoms): 24 s on one H100.", "HSE06 relaxation of a reaction's end in our DFT code (260 atoms): 32 s on one H200.", "HSE06 elastic band in our DFT code (260 atoms): 138 s on one H200.", "HSE06 single point with a search for lower states in our DFT code (260 atoms): 64 s on one H200.", "HISS single point with a search for lower states in our DFT code, 3 runs (260 atoms): 86 to 101 s each on one H100.", "HISS single point with a search for lower states in our DFT code (260 atoms): 98 s on one H200.", "r²SCAN displacements of hydrogen in our DFT code, 3 runs (260 atoms): 346 to 364 s each on 16 vCPUs (AMD EPYC)."]}